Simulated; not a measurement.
{"formula": "SrMg2N2", "space_group": "P-3m1", "property": "Seebeck coefficient against doping and temperature", "of": {"carriers": "electrons"}, "method": {"name": "Boltzmann equation at a constant relaxation time, on r²SCAN's bands with spin–orbit coupling", "program": "The DFT code and BoltzTraP2 26.3.1"}, "notes": ["BoltzTraP2 interpolated the bands from 281 k-points that symmetry leaves distinct, and misses further points near the edges by about 2 meV.", "Each mass is that of one parabolic band with as many electrons and the same conductivity or Seebeck coefficient.", "The values without an axis are for grains of all orientations side by side.", "While one sign of carrier conducts, the coefficient depends on how the relaxation time changes with energy, and not on its length. The second set of values has scattering in proportion to the density of states, which in doped crystals missed measurements by more, nearly always falling short, and sometimes had the wrong sign.", "The highest power factor is sought among the dopings of 10¹⁷ to 10²¹ per cm³ that give the coefficient the carriers' own sign, and leave the Fermi level within 0.5 eV of the gap.", "Doping only moves the Fermi level in the static crystal's bands, which is crude at 10²¹ per cm³. Phonon drag and polarons are left out, and whether the crystal can be so doped or so heated isn't calculated.", "The remaining notes are on the crystal's structure and ground state.", "The gap in r²SCAN is typically 20 to 30% too narrow, by our tests."], "caution": "Some of these results are doubtful; see the notes after them.", "structure": {"cell": {"a": 3.612, "c": 6.346}, "sites": [["Sr", "1a", 0, 0, 0], ["Mg", "2d", "1/3", "2/3", 0.3694], ["N", "2d", "1/3", "2/3", 0.7195]], "relaxed_in": "r²SCAN", "starting_structure": "a calculated one from the Materials Project"}, "values": {"net_doping_per_cm3": [1e+18, 1e+19, 1e+20, 1e+21], "seebeck_coefficient_microvolt_per_K": {"300 K": [-487, -304, -150, -45], "600 K": [-618, -421, -234, -87], "900 K": [-680, -482, -289, -122]}, "seebeck_coefficient_with_scattering_by_density_of_states_microvolt_per_K": {"300 K": [-310, -133, -66, -22], "600 K": [-478, -286, -137, -46], "900 K": [-570, -375, -198, -72]}, "seebeck_coefficient_by_axis_microvolt_per_K": {"a": {"300 K": [-502, -316, -155, -46], "600 K": [-624, -427, -239, -90], "900 K": [-686, -488, -294, -127]}, "c": {"300 K": [-448, -269, -134, -38], "600 K": [-592, -397, -216, -71], "900 K": [-656, -458, -267, -99]}}, "conductivity_over_relaxation_time_1e18_per_ohm_m_s": {"300 K": [0.071, 0.68, 6.0, 51], "600 K": [0.059, 0.58, 5.6, 49], "900 K": [0.054, 0.54, 5.3, 48]}, "conductivity_over_relaxation_time_by_axis_1e18_per_ohm_m_s": {"a": {"300 K": [0.078, 0.76, 7.1, 63], "600 K": [0.07, 0.69, 6.8, 62], "900 K": [0.066, 0.66, 6.5, 60]}, "c": {"300 K": [0.057, 0.52, 3.7, 26], "600 K": [0.036, 0.36, 3.3, 24], "900 K": [0.03, 0.3, 2.8, 22]}}, "fermi_level_above_the_conduction_band_bottom_eV": {"300 K": [-0.06, 0.01, 0.09, 0.28], "600 K": [-0.21, -0.09, 0.04, 0.27], "900 K": [-0.38, -0.2, -0.02, 0.25]}, "conductivity_mass_in_electron_masses": {"300 K": [0.4, 0.41, 0.47, 0.56], "600 K": [0.48, 0.48, 0.5, 0.57], "900 K": [0.52, 0.52, 0.53, 0.59]}, "seebeck_mass_in_electron_masses": {"300 K": [0.95, 1.1, 1.3, 1.5], "600 K": [1.3, 1.3, 1.4, 1.5], "900 K": [1.4, 1.4, 1.4, 1.5]}, "highest_power_factor_over_relaxation_time_1e10_W_per_m_K2_s": {"300 K": 14, "600 K": 40, "900 K": 72}, "doping_at_that_power_factor_per_cm3": {"300 K": 2e+20, "600 K": 4e+20, "900 K": 8e+20}, "seebeck_coefficient_at_that_power_factor_microvolt_per_K": {"300 K": -119, "600 K": -130, "900 K": -134}, "gap_of_these_bands_eV": 2.41}, "ground_state": {"method": "r²SCAN", "program": "dft", "energy_above_hull_meV_per_atom": 0, "magnetic_order": "none"}, "notes_on_the_results": {"notes": ["The bands have a gap of 2.41 eV, against a gap of 2.42 eV without spin–orbit coupling.", "Within 0.3 eV of their bottom, the conduction bands have minima at Γ (one valley) and at M (3 valleys, 0.05 eV higher). Valleys with a barrier of under 15 meV between them count as one."], "on_the_method": {"known_error": "In our only tests with gaps over 1 eV in r²SCAN, on three oxides and TiCoSb, whose gaps reach 2.2 eV, it fell short of all 14 measured coefficients, typically by a third."}}, "run_times": {"this_property": ["r²SCAN+SOC single point with band energies, 2 runs (5 atoms, 196 k-points): 11 s (bands at 53 k-points) and 16 s (bands at 72 k-points) on 4 vCPUs (AMD EPYC).", "r²SCAN+SOC single point with band energies (5 atoms, 196 k-points, bands at 192 k-points): 11 s on 16 vCPUs (AMD EPYC).", "BoltzTraP2, band interpolation and Boltzmann transport (5 atoms, 6 bands, 281 irreducible k-points): 11 s on 4 vCPUs (AMD EPYC).", "BoltzTraP2, band interpolation and search for valleys (5 atoms, 6 bands, 281 irreducible k-points): 6 s on 4 vCPUs (AMD EPYC).", "Together these used 5.9 vCPU-minutes."]}}